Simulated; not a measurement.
{"fragment": "CH3CC", "formula": "C3H3", "face": "δ-Ni₂Si(100)", "about": "Part of a network of reactions for the thermal atomic layer deposition of Ni2Si on itself. The slab was cut from the crystal at rev-vdW-DF2's lattice (a = 5.016, b = 3.715, c = 7.040 Å), and is 6.9 Å thick, with its lowest 44% of atoms held and Ni outermost. In rev-vdW-DF2 it had the lowest surface energy, by only 1 to 3%, of 57 endings of 9 low-index faces that aren't polar, each in its smallest cell, at chemical potentials midway between those of the film's equilibria with its two neighbouring solids. In rev-vdW-DF2's tests of this slab with Cl, CO and an adatom, a finer k-mesh than the energies' moved an energy of adsorption by up to 0.007 eV (0.5%), a wider cell (where the site was the same) by 0.009 eV (0.7%), and more held layers by 0.07 eV (5.0%), where the percentages are of those energies' mean size. The film is taken to be this form of the crystal, though it may grow in another, or be amorphous.", "method": "Plane-wave PAW DFT. rev-vdW-DF2 made the structures and vibrations, from starts that learned potentials proposed, and r²SCAN+rVV10, optB88-vdW and RPBE are single points on those structures. optB88-vdW is close kin to rev-vdW-DF2, so their agreement shows little, and RPBE has no dispersion, so it binds large fragments too weakly. A star marks what is adsorbed. Each fragment is alone in its cell on a clean face, where a film that grows is crowded and rough. Energies are electronic, with no zero-point energy unless they say so. The slab is Ni48Si24, with its lowest 32 atoms held, in a cell of 1.05 nm² by 25 Å, with a dipole correction. Its k-mesh is 2×2 shifted for structures and 3×3 for energies, which are extrapolated from a Gaussian smearing of 0.2 eV. Each energy had a search for lower electronic states. rev-vdW-DF2's also tested for a magnet, and the other methods have spin only where it found one. Free molecules and solids were relaxed in rev-vdW-DF2 too, in cells and meshes of their own, and each method has one cutoff for them and the slab. Atoms count as bonded within 1.22 times the sum of their covalent radii plus 0.1 Å, and hollows of different stacking aren't told apart. Wavenumbers are with the slab held still, so by the reduced mass the stretch of a bond to one of its atoms is too low, by up to about half where that atom is much the lighter.", "search": "The learned potential PET-MAD relaxed 112 starts, which were made by docking it at random sites. It then tried 64 changes to the lowest. Another learned potential relaxed 144 more starts. DFT relaxed 5 of the proposed structures.", "known_errors": ["Against 9 binding energies of H, O and small molecules on Ru, Rh and Ir, derived from measurements, the mean absolute error was 0.33 eV (29% of the mean size) in rev-vdW-DF2, 0.49 (43%) in r²SCAN+rVV10, 0.33 (29%) in optB88-vdW and 0.29 (25%) in RPBE. In rev-vdW-DF2, all of them were too strong. RPBE's error is mostly that of NH₃ and two alkanes, which it binds too weakly or not at all. In rev-vdW-DF2, 7 differences between them of over 0.2 eV (0.61 on average) were 25% off, and 100% had the right sign. So rev-vdW-DF2 missed our pass mark (0.2 eV and 25%, with differences under 50% off and 85% right in sign). Trends between faces are barely tested. No measured case had a halogen, a precursor or a large ligand, or was on Mo or a compound.", "A random 75 early fragments were searched again, about three times as hard and from another seed. In rev-vdW-DF2 that found a state over 0.1 eV lower (3% of a mean formation energy) in 6 of them, by at most 0.8 eV. The larger ones among them had had about 50 to 65 starts on PET-MAD, where later ones have 112."], "formation_energy_eV": {"reaction": "3 CH4(g) → CH3CC* + 4.5 H2(g)", "rev-vdW-DF2": 3.56, "r²SCAN+rVV10": 3.87, "optB88-vdW": 3.56, "RPBE": 4.31, "range": "0.75 eV, 20% of their mean size (0.31 eV without RPBE)", "signs": "agree"}, "in_rev-vdW-DF2": {"bonded": "C to 2 Ni; C to 1 Ni", "bonds_to_the_slab_Å": {"C1–Ni(s)": [1.84, 2.2], "C2–Ni(s)": [1.95]}, "own_bonds_Å": {"C1–C2": 1.29, "C2–C3": 1.47, "C3–H4": 1.1, "C3–H5": 1.1, "C3–H6": 1.1}, "bader_charge_e": -0.45, "bader_charges_e": {"C1": -0.38, "C2": -0.25, "C3": 0.07, "H4": 0.04, "H5": 0.03, "H6": 0.03}, "work_function_eV": {"clean": 4.95, "with_it": 4.59}, "d_band_centre_of_the_bonded_atoms_when_clean_eV": -1.33, "largest_move_of_a_slab_atom_Å": 0.29, "wavenumbers_cm-1": "54 104 125 181 235 301 357 432 938 987 1009 1348 1411 1423 1756 2931 2989 3007", "poses_and_their_eV_above_it_on_the_structures_mesh": [["C to 2 Ni; C to 1 Ni", 0.0], ["C to 3 Ni and 1 Si; C to 1 Ni and 1 Si", 0.07], ["C to 3 Ni; C to 1 Ni and 1 Si", 0.23], ["C to 2 Ni and 1 Si; C to 2 Ni", 0.24], ["C to 3 Ni and 1 Si; C to 2 Ni and 1 Si", 0.31]], "structure_Å": "C1 0.00 0.00 1.13; C2 -0.94 0.56 1.80; C3 -1.68 0.69 3.07; H4 -2.69 0.26 2.97; H5 -1.81 1.75 3.35; H6 -1.15 0.17 3.89; Ni(s) -1.34 1.39 0.09; Ni(s) 1.16 -0.95 0.06"}, "run_times": ["a search for a fragment's poses with the learned potential PET-MAD (78 atoms): 491 s on 16 vCPUs (AMD EPYC).", "relaxations with a learned potential, and not DFT (78 atoms): 28 s on one shared H100.", "rev-vdW-DF2 relaxation of a slab, 6 runs (72 to 78 atoms): 23 to 254 s each on 16 vCPUs (AMD EPYC, Intel Xeon).", "rev-vdW-DF2 single point on a slab, with a search for lower electronic states, 4 runs (72 to 78 atoms): 17 to 396 s each on 16 vCPUs (AMD EPYC, Intel Xeon).", "r²SCAN+rVV10 single point on a slab, with a search for lower electronic states, 2 runs (72 to 78 atoms): 100 to 214 s each on 16 vCPUs (AMD EPYC, Intel Xeon).", "optB88-vdW single point on a slab, with a search for lower electronic states, 2 runs (72 to 78 atoms): 37 to 83 s each on 16 vCPUs (AMD EPYC, Intel Xeon).", "RPBE single point on a slab, with a search for lower electronic states, 2 runs (72 to 78 atoms): 30 to 36 s each on 16 vCPUs (AMD EPYC).", "rev-vdW-DF2 force constants of an adsorbate by finite differences in the DFT code (78 atoms): 499 s on 16 vCPUs (AMD EPYC)."]}